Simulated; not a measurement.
{"formula": "Tl2TeBr6", "space_group": "P4/mnc", "property": "relaxed structure and ground state", "method": {"name": "vdW-DF2", "program": "VASP 6.6.1", "in_general": "The crystal is relaxed with density functional theory in VASP, a plane-wave PAW code, using vdW-DF2, a nonlocal van der Waals functional, with spin. DFT starts from a learned potential's guess (PET-MAD or PET-OMat) where that lies near the starting structure, and from the starting structure too where the guess goes far. A few collinear magnetic orders are tried wherever a moment survives, and the relaxation keeps the starting symmetry unless such an order lowers it. All this is at 0 K, for perfectly ordered crystals, without zero-point energy, spin–orbit coupling or a Hubbard U. VASP gives the energies, forces and stresses, and our own optimiser moves the atoms and the cell, with the stress corrected for the finite cutoff.", "caveats": ["Spin–orbit coupling, which is left out, may narrow this gap. In our tests on 202 insulators with thallium, pooled over methods from PBE and r²SCAN to hybrids and G₀W₀, it took 0.15 eV off the gap in the median, and up to 1.0."]}, "values": {"volume_Å3_per_atom": 36.91, "density_g_per_cm3": 5.08, "formation_energy_eV_per_atom": -0.675, "band_gap_eV": 1.88, "least_direct_gap_eV": 2.07, "magnetic_order": "none"}, "structure": {"cell": {"a": 7.588, "c": 11.538}, "sites": [["Tl", "4d", 0, 0.5, 0.25], ["Te", "2a", 0, 0, 0], ["Br", "4e", 0, 0, 0.2452], ["Br", "8h", 0.2024, 0.3108, 0]], "relaxed_in": "vdW-DF2", "starting_structure": "a measured one from the Crystallography Open Database", "before_relaxation": {"space_group": "P4/mnc", "cell": {"a": 7.468, "c": 10.682}, "sites": [["Tl", "4d", 0, 0.5, 0.25], ["Te", "2a", 0, 0, 0], ["Br", "4e", 0, 0, 0.255], ["Br", "8h", 0.2292, 0.2883, 0]]}}, "measured": ["Measured at an unlisted temperature: a = 7.468 Å and c = 10.682 Å (Journal of Alloys and Compounds 367, 115, 2004; COD 1533512). The relaxed volume is 11.5% larger. In the measured cell, the relaxed fractional coordinates put every atom within 0.27 Å of its measured place."], "notes_on_the_results": {"notes": ["Relaxed Tl₂TeBr₆: space group P4/mnc, 18 atoms in the primitive cell, 36.91 Å³ per atom, 5.08 g/cm³", "Neighbours: Tl has 8 Br (4 at 3.57 and 4 at 3.79 Å) [distorted TlBr₈ cube; 4 more Br at 4.36 Å]. Te has 6 Br (4 at 2.81 and 2 at 2.83 Å) [TeBr₆ octahedron]. Br1 has 1 Te at 2.83 Å and 4 Tl at 3.79 Å. Br2 has 1 Te at 2.81 Å and 2 Tl at 3.57 Å.", "DFT ends in this structure both from the starting structure and from a learned potential's guess.", "Formation energy: −0.675 eV per atom, from hcp Tl (space group P6_3/mmc), trigonal Te (space group P3_121) and solid Br₂ (space group Cmce).", "Magnetism: no moments survive from a start with parallel spins.", "Band gap (vdW-DF2): 1.88 eV, indirect, from M to R. The least direct gap is 2.07 eV, at R. Spin–orbit coupling, which is left out, may narrow this gap. In our tests on 202 insulators with thallium, pooled over methods from PBE and r²SCAN to hybrids and G₀W₀, it took 0.15 eV off the gap in the median, and up to 1.0."]}, "run_times": {"this_calculation": ["VASP, vdW-DF2 single point, 2 runs (18 atoms, 8 k-points, spin-polarised, light settings): 65 to 72 s each on 32 vCPUs (AMD EPYC).", "The learned potential PET-OMat, finite-difference Hessian to precondition DFT's relaxation, 4 runs (18 atoms): 8 to 11 s each on 4 vCPUs (AMD EPYC), summing to 37 s.", "VASP, vdW-DF2 relaxation, 4 runs (18 atoms): from 3.2 min (8 k-points, 3 steps) to 5.4 min (8 k-points, 8 steps) on 32 vCPUs (AMD EPYC), summing to 17 min.", "VASP, vdW-DF2 single point with band energies (18 atoms, 18 k-points, bands at 48 k-points): 3.7 min on 32 vCPUs (AMD EPYC).", "Together these used 12 vCPU-hours."]}}